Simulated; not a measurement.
{"formula": "Hf4Ni3Pd", "space_group": "Pmm2", "property": "plasma frequency and Fermi velocity", "method": {"name": "r²SCAN", "program": "The DFT code and BoltzTraP2 26.3.1", "known_error": "In our tests on 28 metals, its plasma frequencies missed the measured ones by 13% in the median and were mostly too high, most of all in the magnets Fe and FeSn, at 1.7 and 2.6 times the measured."}, "notes": ["BoltzTraP2 interpolated the bands from 680 irreducible k-points. The sums over the Fermi surface are at 300 K, without spin–orbit coupling. The plasma frequency is Drude's, unscreened. All electrons are taken to have one mean free path λ, which isn't calculated. Correlations that make electrons heavier are left out."], "structure": {"cell": {"a": 3.243, "b": 4.132, "c": 9.944}, "sites": [["Hf", "1a", 0, 0, 0], ["Hf", "1b", 0, 0.5, 0.2952], ["Hf", "1c", 0.5, 0, 0.5071], ["Hf", "1d", 0.5, 0.5, 0.7764], ["Ni", "1a", 0, 0, 0.7277], ["Ni", "1b", 0, 0.5, 0.5628], ["Ni", "1c", 0.5, 0, 0.2378], ["Pd", "1d", 0.5, 0.5, 0.062]], "relaxed_in": "r²SCAN", "starting_structure": "a calculated one from the Alexandria database"}, "values": {"plasma_frequency_eV": 3.51, "rms_fermi_velocity_1e5_m_per_s": 3.68, "resistivity_times_mean_free_path_1e-16_ohm_m2": 15.7, "lowest_plasma_frequency_eV": 3.3, "highest_plasma_frequency_eV": 3.88, "resistivity_times_mean_free_path_along_best_axis_1e-16_ohm_m2": 12.9, "resistivity_times_mean_free_path_along_worst_axis_1e-16_ohm_m2": 17.9}, "ground_state": {"method": "r²SCAN", "program": "dft", "energy_above_hull_meV_per_atom": 24, "magnetic_order": "none"}, "notes_on_the_results": {"notes": ["The plasma frequency is 3.88 eV along a, 3.34 along b and 3.30 along c, with a root mean square of 3.51. On their own k-mesh, these sums have 0.58 states per eV and atom at the Fermi level.", "The resistivity times λ is 12.9 × 10⁻¹⁶ Ω m² along a, 17.2 along c and 17.9 along b, with a harmonic mean of 15.7."]}, "run_times": {"this_property": ["r²SCAN single point with band energies (8 atoms, 324 k-points, bands at 112 k-points): 47 s on 4 vCPUs (AMD EPYC).", "r²SCAN single point with band energies, 4 runs (8 atoms, 324 k-points): from 21 s (bands at 270 k-points) to 46 s (bands at 680 k-points) on 16 vCPUs (AMD EPYC), summing to 2.2 min.", "BoltzTraP2, band interpolation and Boltzmann transport, 3 runs (8 atoms, 8 bands): from 3 s (112 irreducible k-points) to 5 s (680 irreducible k-points) on 4 vCPUs (AMD EPYC), summing to 12 s.", "Together these used 39 vCPU-minutes."]}}